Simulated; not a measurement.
{"formula": "YNiAl", "space_group": "P-62m", "property": "relaxed structure and ground state", "method": {"name": "revPBE+D3", "program": "dft", "in_general": "The crystal is relaxed with density functional theory in a plane-wave PAW code, using revPBE+D3, with spin. That is revPBE, a GGA functional, with the D3(BJ) correction for dispersion forces. DFT starts from a learned potential's guess (PET-MAD or PET-OMat) where that lies near the starting structure, and from the starting structure too where the guess goes far. A few collinear magnetic orders are tried wherever a moment survives, and the relaxation keeps the starting symmetry unless such an order lowers it. All this is at 0 K, for perfectly ordered crystals, without zero-point energy, spin–orbit coupling or a Hubbard U."}, "values": {"volume_Å3_per_atom": 17.38, "density_g_per_cm3": 5.56, "formation_energy_eV_per_atom": -0.597, "band_gap_eV": 0.0, "magnetic_order": "none"}, "structure": {"cell": {"a": 6.828, "c": 3.875}, "sites": [["Y", "3f", 0.4173, 0, 0], ["Ni", "1a", 0, 0, 0], ["Ni", "2d", "1/3", "2/3", 0.5], ["Al", "3g", 0.7646, 0, 0.5]], "relaxed_in": "revPBE+D3", "starting_structure": "a calculated one from the Materials Project", "before_relaxation": {"space_group": "P-62m", "cell": {"a": 6.938, "c": 3.888}, "sites": [["Y", "3f", 0.417, 0, 0], ["Ni", "1a", 0, 0, 0], ["Ni", "2d", "1/3", "2/3", 0.5], ["Al", "3g", 0.7675, 0, 0.5]]}}, "notes_on_the_results": {"notes": ["Relaxed YNiAl: space group P-62m, 9 atoms in the primitive cell, 17.38 Å³ per atom, 5.56 g/cm³", "Neighbours: Y has 5 Ni (4 at 2.82 and 1 at 2.85 Å), 6 Al (2 at 3.06 and 4 at 3.14 Å) and 4 Y at 3.55 Å. Ni1 has 6 Al at 2.52 Å and 3 Y at 2.85 Å. Ni2 has 3 Al at 2.67 Å and 6 Y at 2.82 Å. Al has 4 Ni (2 at 2.52 and 2 at 2.67 Å), 2 Al at 2.78 Å and 6 Y (2 at 3.06 and 4 at 3.14 Å). The shortest Ni–Ni distance is 3.87 Å.", "Formation energy: −0.597 eV per atom, from hcp Y (space group P6_3/mmc), ferromagnetic fcc Ni (space group Fm-3m) and fcc Al (space group Fm-3m).", "Magnetism: no moments. No lower state came from starting with parallel or opposed spins.", "Band gap (revPBE+D3): none, so it is a metal. The density of states at the Fermi level, averaged over about 0.1 eV, is 0.82 per eV per atom."]}, "run_times": {"this_calculation": ["revPBE+D3 single point, 12 runs: from 6 s (9 atoms, 225 k-points, light settings) to 24 s (18 atoms, 5×5×5 k-mesh, spin-polarised, light settings) on 4 vCPUs (AMD EPYC), summing to 2.3 min.", "revPBE+D3 single point (18 atoms, 162 k-points, spin-polarised, light settings): 14 s on 16 vCPUs (AMD EPYC).", "revPBE+D3 relaxation (9 atoms, 270 k-points, 15 steps): 34 s on 4 vCPUs (AMD EPYC).", "revPBE+D3 single point with band energies (9 atoms, 360 k-points, bands at 144 k-points): 11 s on 4 vCPUs (AMD EPYC).", "s-dftd3, D3 dispersion energies at several volumes (9 atoms): 1 s on 4 vCPUs (AMD EPYC).", "Together these used 16 vCPU-minutes."]}}